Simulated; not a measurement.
{"formula": "Ba2SrAs4", "space_group": "Fdd2", "property": "point defect", "of": {"defect": "Ba vacancy"}, "method": {"name": "HSE06 supercell at one k-point, with the atoms held where r²SCAN+rVV10 left them after a search in PBEsol, and corrected for its size", "program": "VASP 6.6.1, with our DFT code for the band gap and the permittivities, and pydefect 0.10.1 for the correction"}, "notes": ["Charges from +2 to −2 were calculated, in a supercell of 56 atoms whose images lie 12.2 Å apart. There, at one mean-value k-point, away from Γ, VASP relaxed eleven defect structures with PBEsol, and then, with r²SCAN+rVV10, the best at each charge that the defect held. A relaxation stops, often at its first step in the second functional, once it is predicted to gain under 4 meV more in the first or 8 meV in the second, and that gain is counted. One that runs out of steps may have up to 50 meV left. The size correction (after Kumagai and Oba) uses a static permittivity of 13.5 to 18.7 by axis."], "caution": "Some of these results are doubtful; see the notes after them.", "structure": {"cell": {"a": 15.409, "b": 18.753, "c": 6.078}, "sites": [["Ba", "16b", -0.0008, 0.168, 0], ["Sr", "8a", 0, 0, 0.5172], ["As", "16b", 0.0819, 0, 0.0145], ["As", "16b", 0.0943, 0.3287, 0.9967]], "relaxed_in": "r²SCAN+rVV10", "starting_structure": "a calculated one, made by putting other elements into a structure from the Materials Project or the Crystallography Open Database and relaxing it with the learned potential PET-OMat"}, "values": {"host_band_gap_eV": 1.18, "stable_charges": null, "transition_levels": [{"charges": "0/-2", "above_valence_band_eV": null, "below_conduction_band_eV": null}]}, "ground_state": {"method": "r²SCAN+rVV10", "program": "our DFT code", "energy_above_hull_meV_per_atom": 7, "magnetic_order": "none"}, "notes_on_the_results": {"notes": ["VASP then ran HSE06 on two of the defect's structures and on the perfect cell, with the atoms held. Those are the states that were stable in r²SCAN or might become so, and the hybrid hasn't tested any other charge. The valence-band top is the perfect cell's highest level, moved by r²SCAN's step from its k-point to the true top, and the gap of 1.2 eV is HSE06's by our DFT code.", "As the Fermi level rises through the gap, the defect's charge seems to go from 0 to −2. (0/−2) isn't settled: at a charge of −1, its hole might trap itself in so polar a crystal, and no distortion that would trap it was calculated. The charge of 0 may not be stable at all, since the state at a charge of −1 may lie lower. No positive state was found to be stable in the gap.", "Counting from the valence-band top, the study from r²SCAN+rVV10's energies, in the same gap, has (0/−1) not settled; (−1/−2) not settled. Not all of that study's levels are settled.", "At a charge of 0, its 8 nearest As (at first 3.32 to 3.42 Å away) move by up to 0.2 Å outwards and 0.1 Å inwards. At a charge of −2, its 8 nearest As (at first 3.32 to 3.42 Å away) move by up to 0.2 Å outwards and 0.1 Å inwards.", "At a charge of 0 a carrier has a wide orbital, which in so small a cell gains up to 0.07 eV too much by exchange with itself, so it may be bound that much less.", "These further numbers aren't settled. By HSE06's own states, at 0 and −2, (0/−2) lies 0.31 eV above the valence-band top. The energy of so spread a hole depends on the cell. At its one k-point, the perfect crystal's highest filled level lies 0.08 eV below the valence-band top, and the hole gains up to 0.07 eV by exchange with itself.", "The study in r²SCAN has these doubts, which the hybrid hasn't tested. Two or more of the vacancy's holes can bond the anions around it in many ways, and the search began from few of those. In our tests on cations' vacancies a wider one lowered some states by over 1 eV, and changed the stable charges of 25 of 38, mostly by adding a positive one low in the gap. So at the charges that hold that many holes the energy may be too high, and a stable charge or a level may be missing or wrong.", "The remaining notes are on the crystal's structure and ground state.", "At its size, the gap in r²SCAN+rVV10 is typically 20 to 40% too narrow, by our tests, and can be under half the real one."], "on_the_method": {"known_error": "This sort of defect wasn't checked systematically, but donors' levels deeper than 0.1 eV were 0.3 eV from measured ones on average, and anion vacancies' 0.5 eV."}}, "run_times": {"this_property": ["Our DFT code, r²SCAN single point, 2 runs (14 atoms): 17 s (24 k-points) and 42 s (96 k-points) on 4 vCPUs (AMD EPYC).", "Our DFT code, r²SCAN single point with band energies (14 atoms, 48 k-points, bands at 88 k-points): 30 s on 16 vCPUs (AMD EPYC).", "Our DFT code, r²SCAN single point with band energies (14 atoms, 48 k-points, bands at 4 k-points): 28 s on 4 vCPUs (AMD EPYC).", "Our DFT code, HSE06 single point with band energies (14 atoms, 45 k-points, bands at 2 k-points): 4.7 min on 16 vCPUs (AMD EPYC).", "Our DFT code, r²SCAN single point with band energies (14 atoms, 75 k-points, bands at 4 k-points): 45 s on 4 vCPUs (Intel Xeon).", "Our DFT code, r²SCAN DFPT Γ-point phonons, permittivity and Born charges with their ground state (14 atoms, 48 k-points, further k-points of its own for the field's response): 2.4 min on 16 vCPUs (AMD EPYC).", "pydefect, finite-size charge corrections, 12 runs: 2 to 3 s each on 4 vCPUs (AMD EPYC), summing to 32 s.", "Its runs, timed or not, include those on the perfect crystal, and the semilocal search for the defect's structures."]}}